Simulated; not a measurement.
{"formula": "CaMnPd6", "space_group": "P4/mmm", "property": "Bader charges", "method": {"name": "r²SCAN, with Bader's analysis of the density", "program": "our DFT code", "known_error": "In our tests on over 100 crystals, our DFT code's and VASP's mean charges of an element differed by 0.01 e in the median, and by about 0.3 e at most, in perchlorates, where our DFT code's match a calculation with all the electrons."}, "notes": ["Sites are numbered by element in the order of the structure's list, and are given only where an element's atoms differ by 0.05 e or more.", "A Bader charge is not an oxidation state: in a salt it's usually smaller, and in an alloy it also counts how the atoms share the space.", "Our own script averages the atoms' charges, and gives any maximum of the density on a bond between two like atoms of a non-metal or metalloid to those atoms.", "Electrons between the atoms, as in an electride, count as an atom's unless the density has a maximum there.", "The remaining notes are on the crystal's structure and ground state.", "r²SCAN can give a metal moments that are too large, or that the real one lacks, and can choose the wrong order."], "values": {"mean_charges_e": {"Ca": 1.33, "Mn": 0.99, "Pd": -0.39}, "charges_of_unlike_sites_e": {"Pd1": -0.49, "Pd2": -0.27, "Pd3": -0.39}, "mean_basin_volumes_Å3": {"Ca": 11.3, "Mn": 10.9, "Pd": 17.6}}, "structure": {"cell": {"a": 4.001, "c": 7.998}, "sites": [["Ca", "1a", 0, 0, 0], ["Mn", "1b", 0, 0, 0.5], ["Pd", "1c", 0.5, 0.5, 0], ["Pd", "1d", 0.5, 0.5, 0.5], ["Pd", "4i", 0, 0.5, 0.2661]], "relaxed_in": "r²SCAN", "starting_structure": "a calculated one from the Alexandria database"}, "ground_state": {"method": "r²SCAN", "program": "our DFT code", "energy_above_hull_meV_per_atom": 40, "magnetic_order": "antiferromagnetic"}, "run_times": {"this_property": ["Our DFT code, r²SCAN single point with Bader charges (16 atoms, 324 k-points, spin-polarised): 30 s on 16 vCPUs (AMD EPYC)."]}}